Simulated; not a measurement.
{"formula": "ZrTaNb6", "space_group": "Amm2", "property": "relaxed structure and formation energy", "method": {"name": "r²SCAN", "program": "dft", "known_error": "On alloys and other crystals with few anions or none in our tests, it missed measured formation enthalpies by 0.05 eV per atom and volumes by 1.5% on average. Its competing phases and elements may have used any of our builds. Put on one zero, their energies agreed within 0.13 meV per atom in nine of ten, but about one magnetic run in fifty ended in another state."}, "notes": ["A learned potential took the relaxation's first steps, and DFT finished it. No distortion of lower symmetry was looked for, except any that an order of spins or orbitals brings, so the crystal may be unstable against one.", "The values with spin–orbit coupling rest on a further run, with no atom moved. All the others leave it out.", "The hull is built from a list of measured and predicted phases of these elements, in the same method. Most of those were relaxed by a learned potential and then loosely by DFT, which in a few left the potential's cell as it was.", "In our tests the cohesive energies of 22 transition metals missed by 0.4 eV per atom on average, and a compound carries its elements' errors in proportion.", "The states at the Fermi level are averaged over about 0.1 eV.", "A label such as Nb1 counts that element's sites, in the structure's order.", "The formation energy is relative to ω-Zr (lower in r²SCAN than its usual form), bcc Ta and bcc Nb.", "Our list of phases has no other structure of this formula, so none was compared."], "structure": {"cell": {"a": 4.646, "b": 6.71, "c": 9.524}, "sites": [["Zr", "2a", 0, 0, 0], ["Ta", "2b", 0.5, 0, 0.2394], ["Nb", "2a", 0, 0, 0.4911], ["Nb", "2b", 0.5, 0, 0.748], ["Nb", "4d", 0, 0.2455, 0.7445], ["Nb", "4e", 0.5, 0.2353, 0.4945]], "relaxed_in": "r²SCAN", "before_relaxation": {"source": "a calculated one from the Alexandria database", "space_group": "Amm2", "cell": {"a": 4.685, "b": 6.72, "c": 9.536}, "sites": [["Zr", "2a", 0, 0, 0], ["Ta", "2b", 0.5, 0, 0.24], ["Nb", "2a", 0, 0, 0.4923], ["Nb", "2b", 0.5, 0, 0.7489], ["Nb", "4d", 0, 0.2457, 0.7451], ["Nb", "4e", 0.5, 0.235, 0.4953]]}}, "values": {"formation_energy_eV_per_atom": 0.051, "energy_above_hull_meV_per_atom": 53, "cohesive_energy_eV_per_atom": 6.48, "band_gap_eV": 0.0, "states_at_fermi_level_per_eV_per_atom": 1.48, "unenhanced_sommerfeld_coefficient_mJ_per_K2_per_mol_of_atoms": 3.48, "density_g_per_cm3": 9.28, "volume_Å3_per_atom": 18.56, "magnetic_order": "none", "formation_energy_with_spin_orbit_eV_per_atom": 0.049, "band_gap_with_spin_orbit_eV": 0.0, "states_at_fermi_level_with_spin_orbit_per_eV_per_atom": 1.48, "dimensions_of_bonding": 3, "is_polar": true, "nearest_neighbours_Å": {"Nb–Nb": 2.81, "Ta–Nb": 2.88, "Zr–Nb": 2.89}, "neighbours": {"Zr": "12 Nb (8 at 2.89 to 2.94 and 4 at 3.34 to 3.36 Å) and 2 Ta at 3.25 Å", "Ta": "12 Nb (8 at 2.88 to 2.93 and 4 at 3.34 to 3.36 Å) and 2 Zr at 3.25 Å", "Nb1": "10 Nb (8 at 2.81 to 2.92 and 2 at 3.37 Å), 2 Ta at 3.34 Å and 2 Zr at 3.36 Å", "Nb2": "10 Nb (8 at 2.85 to 2.94 and 2 at 3.37 Å), 2 Zr at 3.34 Å and 2 Ta at 3.36 Å", "Nb3": "10 Nb (4 at 2.85 to 2.92 and 6 at 3.29 to 3.42 Å), 2 Ta at 2.88 Å and 2 Zr at 2.89 and 2.94 Å", "Nb4": "10 Nb at 2.81 to 3.55 Å, 2 Ta at 2.90 and 2.93 Å and 2 Zr at 2.92 Å"}, "lowest_mixture_of_other_formulas": [{"formula": "Ta3Nb13", "space_group": "Amm2", "share_of_atoms": 0.562, "formation_energy_eV_per_atom": -0.003, "structure_is_from": "Alexandria"}, {"formula": "TaNb15", "space_group": "Cmmm", "share_of_atoms": 0.312, "formation_energy_eV_per_atom": -0.001, "structure_is_by_analogy": true}, {"formula": "Zr", "share_of_atoms": 0.125}], "energy_above_that_mixture_meV_per_atom": 53}, "notes_on_the_results": {"notes": ["No lower state came from starting with parallel or opposed spins."]}, "run_times": {"relaxation_and_ground_state": ["The learned potential PET-MAD, first guess at the structure, which DFT may not use (8 atoms): 8 s on 4 vCPUs (AMD EPYC).", "r²SCAN single point, 14 runs (8 atoms): from 19 s (75 k-points, spin-polarised) to 50 s (216 k-points, spin-polarised, light settings) on 4 vCPUs (Intel Xeon), summing to 7.9 min.", "r²SCAN relaxation, 2 runs (8 atoms): 13 s (240 k-points, 6 steps) and 21 s (648 k-points, 4 steps) on 16 vCPUs (Intel Xeon).", "r²SCAN single point with band energies (8 atoms, 288 k-points, bands at 260 k-points): 23 s on 16 vCPUs (Intel Xeon).", "r²SCAN single point with density of states (8 atoms, 175 k-points, 1,400-point k-mesh for the density of states): 11 s on 16 vCPUs (Intel Xeon).", "r²SCAN+SOC single point with density of states (8 atoms, 175 k-points, 1,400-point k-mesh for the density of states): 63 s on 16 vCPUs (Intel Xeon).", "Together these used 67 vCPU-minutes."]}}